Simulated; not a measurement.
{"formula": "SnSe", "space_group": "Cmcm", "property": "phonon-limited carrier mobility", "of": {"carriers": "electrons"}, "method": {"name": "An attempt at the Boltzmann equation with all phonons and electron–phonon matrix elements in PBEsol at the structure given", "program": "ABINIT 10.8.3"}, "notes": ["The remaining notes are on the crystal's structure and ground state.", "A real form can lie above another if it is made at high pressure or temperature. DFT can also misrank two forms, as r²SCAN puts rutile above anatase, and hcp Co above bcc."], "caution": "Some of these results are doubtful; see the notes after them.", "structure": {"cell": {"a": 4.249, "b": 11.787, "c": 4.224}, "sites": [["Sn", "4c", 0, 0.1252, 0.25], ["Se", "4c", 0, 0.3547, 0.25]], "relaxed_in": "r²SCAN+rVV10", "starting_structure": "a calculated one from the Materials Project"}, "values": {"drift_mobility_300K_cm2_per_V_s": null}, "ground_state": {"method": "r²SCAN+rVV10", "program": "our DFT code", "energy_above_hull_meV_per_atom": 20, "magnetic_order": "none"}, "notes_on_the_results": {"notes": ["No value is given, since we calculate the scattering in PBEsol, in which this crystal's valence and conduction bands overlap or lie under 0.1 eV apart, or else meet once spin–orbit coupling is added.", "The remaining notes are on the crystal's structure and ground state.", "The crystal lies 20 meV per atom above another structure of this formula, one from the Materials Project in space group Pnma.", "In r²SCAN+rVV10, a gap as narrow as this crystal's is often half the real one, or less."], "on_the_method": {"known_error": "It leaves out defects, dopants, polarons and two-phonon scattering, and our tests, in which ten mobilities came out 0.7 to 3.2 times those measured, had no run that failed a check, as this one did."}}, "run_times": {"this_property": ["ABINIT, PBEsol search for band valleys with its ground state (4 atoms): 92 s on 32 vCPUs (Intel Xeon)."]}}